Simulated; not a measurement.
{"formula": "DyMoO4Cl", "space_group": "C2/m", "property": "point defect", "of": {"defect": "Mo on Dy's site"}, "method": {"name": "DD-RSH-CAM supercell at one k-point, with the atoms held where r²SCAN left them after a search in PBEsol, and corrected for its size", "program": "VASP 6.6.1, with our DFT code for the band gap and the permittivities, and pydefect 0.10.1 for the correction"}, "notes": ["Charges from +3 to −3 were calculated, in a supercell of 56 atoms whose images lie 9.9 Å apart. There, at one mean-value k-point, away from Γ, VASP relaxed 29 defect structures with PBEsol, and then, with r²SCAN, the best at each charge that the defect held. A relaxation stops, often at its first step in the second functional, once it is predicted to gain under 4 meV more in the first or 8 meV in the second, and that gain is counted. One that runs out of steps may have up to 50 meV left. The size correction (after Kumagai and Oba) uses a static permittivity of 8.2 to 9.9 by axis.", "Each charge's spin was chosen at a k-point that splits degenerate levels, and in PBEsol unless another came close there, so a higher one may be the true one. Only the nearest neighbours are listed, so longer bonds may be left out.", "The remaining notes are on the crystal's structure and ground state.", "Dy is calculated as trivalent, with its 4f electrons held in the core, so their moment and levels are left out. Its PAW file is pslibrary's, regenerated with an added f projector that was set by agreement with VASP.", "The gap in r²SCAN is usually too narrow, but the 4f levels that are left out, above all Pr's and Tb's, can really lie inside a wide gap, and make the real one narrower still."], "caution": "Some of these results are doubtful; see the notes after them.", "values": {"host_band_gap_eV": 5.23, "stable_charges": null, "transition_levels": [{"charges": "+3/+2", "above_valence_band_eV": null, "below_conduction_band_eV": null}, {"charges": "+2/+1", "above_valence_band_eV": null, "below_conduction_band_eV": null}, {"charges": "+1/0", "above_valence_band_eV": null, "below_conduction_band_eV": null}, {"charges": "0/-2", "above_valence_band_eV": null, "below_conduction_band_eV": null}]}, "structure": {"cell": {"a": 10.223, "b": 7.224, "c": 6.82, "beta": 107.25}, "sites": [["Dy", "4i", 0.2229, 0, 0.1105], ["Mo", "4i", 0.3625, 0, 0.7315], ["O", "4i", 0.2953, 0, 0.4654], ["O", "4i", 0.4584, 0, 0.2007], ["O", "8j", 0.1997, 0.3106, 0.1529], ["Cl", "4i", 0.0092, 0, 0.7636]], "relaxed_in": "r²SCAN", "starting_structure": "a calculated one from the Materials Project"}, "ground_state": {"method": "r²SCAN", "program": "our DFT code", "energy_above_hull_meV_per_atom": 0, "magnetic_order_without_4f_moments": "none"}, "notes_on_the_results": {"notes": ["VASP then ran DD-RSH-CAM on seven of the defect's structures and on the perfect cell, with the atoms held. Those are the states that were stable in r²SCAN or might become so, with any other spin that lay lowest in PBEsol but that neither of the two could hold, and the hybrid hasn't tested any other charge. The valence-band top is the perfect cell's highest level, moved by r²SCAN's step from its k-point to the true top, and the gap of 5.2 eV is DD-RSH-CAM's by our DFT code. The 4f electrons of Dy are held in the core, so any band edge, level or trapping that they would bring is left out. DD-RSH-CAM's share of exact exchange falls from 100% at short range to 28% at long range, which is the inverse of the crystal's electronic permittivity, and is half way between at 0.4 Å. Where a band edge is made of d levels whose shell isn't full, DD-RSH-CAM's gap can be far too wide: by 1 to 3 eV in the monoxides from MnO to NiO (Liu et al., 2020, J. Phys.: Condens. Matter 32, 015502). In our tests it is 0.7 eV too wide in TiO₂, whose shell is empty, and in LiCoO₂, whose cobalt has no moment, it is 6.5 eV where HSE06 gives 4.2.", "As the Fermi level rises through the gap, the defect's charge seems to go from +3 to +2, then +1, then 0, then −2. (+3/+2) isn't settled, and came out 0.71 eV above the valence-band top and 4.53 eV below the conduction-band bottom. (+2/+1) isn't settled, and came out 1.58 eV above the valence-band top and 3.65 eV below the conduction-band bottom. (+1/0) isn't settled, and came out 2.16 eV above the valence-band top and 3.07 eV below the conduction-band bottom. (0/−2) isn't settled, and came out 4.15 eV above the valence-band top and 1.08 eV below the conduction-band bottom. It takes more than one electron at once (negative U), and there the charge −1 lies 0.47 eV higher.", "Counting from the valence-band top, the study from r²SCAN's energies, in HSE06's gap of 3.8 eV, has (+3/+2) at 0.58 eV; (+2/+1) at 1.34 eV; (+1/0) at 1.72 eV. That puts (+3/+2) 3.22 eV, (+2/+1) 2.46 eV and (+1/0) 2.08 eV below HSE06's conduction-band bottom.", "At a charge of +3, it has 4 O at 1.77 to 1.93 Å and 2 Cl at 2.36 to 2.53 Å, where Dy had 6 O at 2.28 to 2.56 Å and 2 Cl at 2.70 to 2.75 Å (of which 2 O are now 3.22 to 3.32 Å away), and lies 0.4 Å off the site, and one Cl atom has moved 0.9 Å towards the defect's site. At a charge of +2, with one unpaired electron and 81% of the atoms' spin on one Mo, it has 4 O at 1.78 to 2.01 Å and 2 Cl at 2.40 to 2.54 Å, where Dy had 6 O at 2.28 to 2.56 Å and 2 Cl at 2.70 to 2.75 Å (of which 2 O are now 3.12 to 3.22 Å away), and lies 0.4 Å off the site, and one Cl atom has moved 0.9 Å towards the defect's site. At a charge of +1, with two unpaired electrons and 88% of the atoms' spin on one Mo, it has 4 O at 1.96 to 2.07 Å and 2 Cl at 2.41 to 2.52 Å, where Dy had 6 O at 2.28 to 2.56 Å and 2 Cl at 2.70 to 2.75 Å (of which 2 O are now 3.07 to 3.15 Å away), and lies 0.3 Å off the site. At a charge of 0, with three unpaired electrons and 88% of the atoms' spin on one Mo, it has 4 O at 2.02 to 2.19 Å and 2 Cl at 2.47 to 2.52 Å, where Dy had 6 O at 2.28 to 2.56 Å and 2 Cl at 2.70 to 2.75 Å (of which 2 O are now 3.23 Å away), and lies 0.4 Å off the site. At a charge of −2, with one unpaired electron and 56% of the atoms' spin on one Mo, it has 4 O at 1.99 to 2.13 Å and 2 Cl at 2.47 to 2.55 Å, where Dy had 6 O at 2.28 to 2.56 Å and 2 Cl at 2.70 to 2.75 Å (of which 2 O are now 3.25 to 3.30 Å away), and lies 0.4 Å off the site.", "At a charge of +3, DD-RSH-CAM leaves a force of 3.1 eV/Å, net of any in the perfect cell, on an atom, so that state might gain up to some tenths of an eV by relaxing.", "Where Mo has a partly filled d or f shell, its levels are less sure, since its structures and spins come from semilocal functionals, and a hybrid too can misplace such a shell. At a charge of −2 the host's own atoms have taken moments in the hybrid, which the runs without spin lack. That can make it far too stable, so these levels and energies can't be trusted."], "on_the_method": {"known_error": "This sort of defect wasn't checked systematically, but donors' levels deeper than 0.1 eV were 0.4 eV from measured ones on average, and anion vacancies' 0.2 eV."}}, "run_times": {"this_property": ["Our DFT code, r²SCAN DFPT permittivity and Born charges with their ground state (14 atoms, 48 k-points): 77 s on 16 vCPUs (AMD EPYC).", "Our DFT code, RPA@r²SCAN dielectric matrix at one q-point with its ground state (14 atoms, 4 k-points, 1,003 empty bands, 150 eV screening cutoff): 14 s on 16 vCPUs (AMD EPYC).", "Our DFT code, DD-RSH-CAM single point (14 atoms, 48 k-points): 39 s on 16 vCPUs (AMD EPYC).", "Our DFT code, DD-RSH-CAM's screened stand-in single point with band energies (14 atoms, 48 k-points, bands at 5 k-points): 86 s on 16 vCPUs (AMD EPYC).", "Our DFT code, r²SCAN single point (14 atoms, 48 k-points): 18 s on 4 vCPUs (Intel Xeon).", "Our DFT code, HSE06 single point with band energies (14 atoms, 48 k-points, bands at 5 k-points): 2.0 min on 16 vCPUs (Intel Xeon).", "Our DFT code, r²SCAN single point with band energies (14 atoms, 84 k-points, bands at 4 k-points): 22 s on 4 vCPUs (Intel Xeon).", "Our DFT code, r²SCAN DFPT Γ-point phonons, permittivity and Born charges with their ground state (14 atoms, 48 k-points): 9.4 min on 16 vCPUs (Intel Xeon).", "pydefect, finite-size charge corrections, 38 runs: 2 to 4 s each on 4 vCPUs, summing to 89 s.", "Its runs, timed or not, include those on the perfect crystal, and the semilocal search for the defect's structures."]}}